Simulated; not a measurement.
{"formula": "Ce(H2PO2)3·H2O", "space_group": "P-1", "property": "electric field gradients and quadrupole couplings", "method": {"name": "r²SCAN+rVV10", "program": "dft", "known_error": "In our tests on 74 crystals, none a known magnet or with a U, 83 quadrupole couplings lay typically 10% from the measured ones, but small ones can be far off, and in four salts with nearly degenerate d orbitals Fe's Mössbauer splittings were mostly 1.6 to 3 times too large."}, "notes": ["The gradients are for atoms at rest. Vzz is the tensor's principal value of largest size. A coupling is the size of eQVzz/h, for the isotope's tabulated quadrupole moment Q (Stone, IAEA, INDC(NDS)-0833, 2021). A site's number counts its element's sites in the structure's order.", "Spin–orbit coupling is left out, which can move the gradients at and beside Ce. In our tests it moved some heavy elements' by next to nothing, and Bi's in Bi₂Se₃ by over half.", "The gradients are those of the magnetic state, whose order, uneven filling of the orbitals or slight distortion can give a site a gradient or an asymmetry that the structure's symmetry forbids. Where it makes a site's atoms differ, the largest is given. An NQR line leaves out the hyperfine field of that order, which would split it.", "Our tests had no ²H. Where water or a CH₃, NH₃ or NH₄ group turns, a measured coupling is an average, and can be far smaller.", "The remaining notes are on the crystal's structure and ground state.", "r²SCAN leaves the 4f electron of trivalent Ce at the Fermi level, which can make an insulator a metal. A partly filled 4f shell has several states in r²SCAN, and a calculation can end in one that is up to 0.1 eV per atom above the lowest.", "r²SCAN+rVV10 can choose the wrong magnetic order, or give one to a crystal that really has none."], "caution": "Some of these results are doubtful; see the notes after them.", "structure": {"cell": {"a": 7.096, "b": 7.941, "c": 8.68, "alpha": 109.99, "beta": 98, "gamma": 105.84}, "sites": [["Ce", "2i", 0.1517, 0.3132, 0.3726], ["H", "2i", 0.0561, 0.3553, 0.8787], ["H", "2i", 0.1922, 0.7907, 0.4685], ["H", "2i", 0.1751, 0.9958, 0.5483], ["H", "2i", 0.2288, 0.1707, 0.9155], ["H", "2i", 0.3545, 0.6539, 0.9216], ["H", "2i", 0.3744, 0.8867, 0.8319], ["H", "2i", 0.4549, 0.8614, 0.2539], ["H", "2i", 0.4486, 0.5653, 0.1246], ["P", "2i", 0.0337, 0.1866, 0.9068], ["P", "2i", 0.3543, 0.6927, 0.7748], ["P", "2i", 0.4675, 0.7018, 0.2866], ["O", "2i", -0.0103, 0.2173, 0.0782], ["O", "2i", 0.1176, 0.9788, 0.2451], ["O", "2i", 0.1377, 0.8698, 0.5523], ["O", "2i", 0.1513, 0.5706, 0.6466], ["O", "2i", 0.285, 0.63, 0.3482], ["O", "2i", 0.323, 0.2443, 0.603], ["O", "2i", 0.4646, 0.337, 0.2882]], "relaxed_in": "r²SCAN+rVV10", "starting_structure": "a measured one from the Crystallography Open Database"}, "values": {"sites": {"Ce": {"Vzz_1e21_V_per_m2": null}, "H1": {"Vzz_1e21_V_per_m2": 1.6, "asymmetry": 0.03, "isotope": "2H", "quadrupole_coupling_size_MHz": 0.111, "highest_NQR_line_MHz": 0.084}, "H2": {"Vzz_1e21_V_per_m2": 3.21, "asymmetry": 0.15, "isotope": "2H", "quadrupole_coupling_size_MHz": 0.222, "highest_NQR_line_MHz": 0.175}, "H3": {"Vzz_1e21_V_per_m2": 3.58, "asymmetry": 0.11, "isotope": "2H", "quadrupole_coupling_size_MHz": 0.248, "highest_NQR_line_MHz": 0.193}, "H4": {"Vzz_1e21_V_per_m2": 1.63, "asymmetry": 0.02, "isotope": "2H", "quadrupole_coupling_size_MHz": 0.112, "highest_NQR_line_MHz": 0.085}, "H5": {"Vzz_1e21_V_per_m2": 1.68, "asymmetry": 0.02, "isotope": "2H", "quadrupole_coupling_size_MHz": 0.116, "highest_NQR_line_MHz": 0.088}, "H6": {"Vzz_1e21_V_per_m2": 1.68, "asymmetry": 0.01, "isotope": "2H", "quadrupole_coupling_size_MHz": 0.116, "highest_NQR_line_MHz": 0.087}, "H7": {"Vzz_1e21_V_per_m2": 1.6, "asymmetry": 0.03, "isotope": "2H", "quadrupole_coupling_size_MHz": 0.111, "highest_NQR_line_MHz": 0.084}, "H8": {"Vzz_1e21_V_per_m2": 1.64, "asymmetry": 0.01, "isotope": "2H", "quadrupole_coupling_size_MHz": 0.113, "highest_NQR_line_MHz": 0.085}, "P1": {"Vzz_1e21_V_per_m2": 0.97, "asymmetry": 0.38}, "P2": {"Vzz_1e21_V_per_m2": -1.42, "asymmetry": 0.57}, "P3": {"Vzz_1e21_V_per_m2": 0.58, "asymmetry": 0.89}, "O1": {"Vzz_1e21_V_per_m2": 8.09, "asymmetry": 0.28, "Vzz_axis": "towards a neighbouring P", "isotope": "17O", "quadrupole_coupling_size_MHz": 5.01, "highest_NQR_line_MHz": 1.48}, "O2": {"Vzz_1e21_V_per_m2": 7.93, "asymmetry": 0.09, "Vzz_axis": "towards a neighbouring P", "isotope": "17O", "quadrupole_coupling_size_MHz": 4.91, "highest_NQR_line_MHz": 1.47}, "O3": {"Vzz_1e21_V_per_m2": -13.1, "asymmetry": 0.78, "Vzz_axis": "at 88° to the line to its nearest atom, an H", "isotope": "17O", "quadrupole_coupling_size_MHz": 8.09, "highest_NQR_line_MHz": 2.22}, "O4": {"Vzz_1e21_V_per_m2": 8.22, "asymmetry": 0.38, "Vzz_axis": "towards a neighbouring P", "isotope": "17O", "quadrupole_coupling_size_MHz": 5.09, "highest_NQR_line_MHz": 1.49}, "O5": {"Vzz_1e21_V_per_m2": 7.84, "asymmetry": 0.06, "Vzz_axis": "towards a neighbouring P", "isotope": "17O", "quadrupole_coupling_size_MHz": 4.85, "highest_NQR_line_MHz": 1.46}, "O6": {"Vzz_1e21_V_per_m2": 8.03, "asymmetry": 0.21, "Vzz_axis": "towards a neighbouring P", "isotope": "17O", "quadrupole_coupling_size_MHz": 4.97, "highest_NQR_line_MHz": 1.48}, "O7": {"Vzz_1e21_V_per_m2": 8.26, "asymmetry": 0.21, "Vzz_axis": "towards a neighbouring P", "isotope": "17O", "quadrupole_coupling_size_MHz": 5.12, "highest_NQR_line_MHz": 1.52}}}, "ground_state": {"method": "r²SCAN+rVV10", "program": "dft", "energy_above_hull_meV_per_atom": 54, "magnetic_order": "ferromagnetic", "kind_of_order_is_decided_in_this_method": false}, "notes_on_the_results": {"notes": ["In 10²¹ V/m², Vzz comes out as +7.33 (asymmetry 0.15) at Ce. That isn't given as a value, since the f shell may be partly filled, and this calculation can't be relied on for which of its orbitals are filled.", "By Löwdin's projections, O3's p orbital along the axis of Vzz holds 1.92 electrons, and the two across it 1.57 each on average; O4's p orbital along the axis of Vzz holds 1.54 electrons, and the two across it 1.76 each on average; O7's p orbital along the axis of Vzz holds 1.53 electrons, and the two across it 1.77 each on average. These counts move charge from anions to cations, so they compare only between sites with like neighbours, and to about 0.03 electron. In our tests such counts followed large changes of a gradient, but not always those of about 10%.", "Where the asymmetry is near 1, Vzz's sign and axis say little.", "The remaining notes are on the crystal's structure and ground state.", "The magnetic order is undecided, since the lowest states are too close to rank with confidence.", "Beside the open 4f shell of trivalent Ce, the gap in r²SCAN+rVV10 usually opens at the 4f levels, and one of this size was typically a third of HSE06's in our tests."]}, "run_times": {"this_property": ["r²SCAN+rVV10 single point with electric field gradients (38 atoms, 96 k-points, spin-polarised): 7.6 min on 16 vCPUs (AMD EPYC).", "r²SCAN+rVV10 single point (38 atoms, 96 k-points, spin-polarised): 5.4 min on 16 vCPUs (AMD EPYC).", "Together these used 3.5 vCPU-hours."]}}